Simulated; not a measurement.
{"formula": "La3Ag3Ga", "space_group": "C2/m", "property": "orbital make-up of the electronic states", "method": {"name": "r²SCAN, with Löwdin's projections of the states", "program": "our DFT code", "known_error": "In our tests on 61 crystals, our DFT code and VASP agreed within 0.05 eV on a centre and 1 point on a share nine times in ten, but another choice of orbitals often changes a share by 10 to 60% of itself, and typically moves a centre by 0.1 eV, or by 0.3 for an early metal's d and 0.7 for a metal's p."}, "notes": ["Our DFT code projects the states on free atoms' orbitals, made orthogonal by Löwdin's method, and our own script averages over energy, so counts and shares are approximate.", "A shell's centre is the mean energy of the middle 80% of its filled states, over all its element's atoms, and its marks are the means around their 10% and 90% points. Its count includes its share of the bonds, so a formally empty shell has one too.", "Energies are from the Fermi level, and states are counted down to −12 eV, or −17 for La 5d, Ga 4s and Ga 4p. A shell may have gaps between its marks, so its centre is a mean and needn't be a level. Weight in a distant band can pull a mark far out, and the centre too.", "Densities of states are of both spins, and are converged to about 5%, except beside narrow peaks and in dips. Those at the Fermi level are averaged over about 0.1 eV, so beside a steep edge they take in its tail.", "The rest of the states lies in shells that aren't named, such as most elements' outer s, or in no orbital, as between the atoms. Most metals' empty p shells aren't projected on, so their neighbours' counts and shares take in part of that weight.", "The d shell of La is wide enough to take in part of the neighbours' states, so its weight in the filled states and at the Fermi level can be too high.", "The f shell of La is empty in the free atom, so its count is mixed in from other states, and its weight in the filled states and at the Fermi level depends much on the projection."], "caution": "The crystal's structure or ground state is in some doubt; see the notes after the results.", "structure": {"cell": {"a": 11.073, "b": 4.507, "c": 15.912, "beta": 108.32}, "sites": [["La", "4i", 0.0483, 0, 0.3954], ["La", "4i", 0.1017, 0, 0.9189], ["La", "4i", 0.2572, 0, 0.2382], ["Ag", "4i", 0.3637, 0, 0.4572], ["Ag", "4i", 0.3898, 0, 0.9228], ["Ag", "4i", 0.455, 0, 0.7633], ["Ga", "4i", 0.2492, 0, 0.612]], "relaxed_in": "r²SCAN", "starting_structure": "a calculated one from the Alexandria database"}, "values": {"filled_shells": {"La 5d": {"electrons_per_atom": 2.2, "centre_eV": -1.65, "lower_mark_eV": -5.2, "upper_mark_eV": -0.2}, "La 4f": {"electrons_per_atom": 0.1, "centre_eV": -1.44, "lower_mark_eV": -5.2, "upper_mark_eV": -0.1}, "Ag 4d": {"electrons_per_atom": 9.7, "centre_eV": -5.17, "lower_mark_eV": -5.7, "upper_mark_eV": -4.6}, "Ga 4s": {"electrons_per_atom": 1.3, "centre_eV": -6.19, "lower_mark_eV": -7.3, "upper_mark_eV": -2.4}, "Ga 4p": {"electrons_per_atom": 2.4, "centre_eV": -1.73, "lower_mark_eV": -4.8, "upper_mark_eV": -0.2}}, "states_at_the_fermi_level_per_eV_per_atom": 0.87, "mean_states_per_eV_per_atom_in_ranges_from_the_fermi_level": {"−1.5 to 0 eV": 0.67, "−0.3 to 0 eV": 0.93, "0 to 0.3 eV": 0.85, "0 to 1.5 eV": 1.04}, "shares_at_the_fermi_level_percent": {"La 5d": 57, "Ga 4p": 19, "La 4f": 6, "Ag 4d": 3, "Ga 4s": 1, "the rest": 15}, "states_at_the_fermi_level_per_eV_per_atom_of_its_element": {"La 5d": 1.15, "La 4f": 0.13, "Ag 4d": 0.058, "Ga 4s": 0.032, "Ga 4p": 1.14}}, "ground_state": {"method": "r²SCAN", "program": "our DFT code", "energy_above_hull_meV_per_atom": 55, "magnetic_order": "ferromagnetic", "kind_of_order_is_decided_in_this_method": false}, "notes_on_the_results": {"notes": ["Within 1.5 eV of the Fermi level the density of states, per eV and atom and averaged over about 0.1 eV, is highest (1.91) at the upper end of that range. Within 1.5 eV of the Fermi level it is lowest (0.24) at the lower end of that range.", "The remaining notes are on the crystal's structure and ground state.", "The magnetic order is undecided, since a rougher run with opposed spins, which are slight within the atomic spheres, ended near or below parallel spins and wasn't followed up. DFT often gives a metal weak moments that the real one lacks, so this one's may not be real."]}, "run_times": {"this_property": ["Our DFT code, r²SCAN single point with density of states (14 atoms, 9×9×9 k-mesh, 16×16×16 k-mesh for the density of states, spin-polarised): 22 min on 16 vCPUs (Intel Xeon)."]}}